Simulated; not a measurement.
{"formula": "Li3NbO4", "space_group": "P2/c", "property": "point defect", "of": {"defect": "interstitial H"}, "method": {"name": "HSE06 supercell at one k-point, with the atoms held where r²SCAN left them after a search in PBEsol, and corrected for its size", "program": "VASP 6.6.1, with our DFT code for the band gap and the permittivities, and pydefect 0.10.1 for the correction", "known_error": "Hydrogen's levels were 0.09 eV from measured ones on average in eight semiconductors, though in wide gaps it came out deep where a shallow state is also seen."}, "notes": ["Charges from +1 to −1 were calculated, in a supercell of 96 atoms whose images lie 9.8 Å apart. There, at one mean-value k-point, away from Γ, VASP relaxed twelve defect structures with PBEsol, and then, with r²SCAN, the best at each charge that the defect held. A relaxation stops, often at its first step in the second functional, once it is predicted to gain under 4 meV more in the first or 8 meV in the second, and that gain is counted. One that runs out of steps may have up to 50 meV left. The size correction (after Kumagai and Oba) uses a static permittivity of 15 to 29 by axis.", "Only its likeliest places were calculated, so a lower one may have been missed. Only the nearest neighbours are listed, so longer bonds may be left out.", "In such a compound of Nb, HSE06's gap may be too wide as well as too narrow, and the levels' depths err with it.", "The remaining notes are on the crystal's structure and ground state.", "In a wide-gap oxide of Ti, V, Nb, Ta, Mo or W, the gap in r²SCAN is typically 0 to 15% below the measured edge of absorption, by our tests."], "values": {"host_band_gap_eV": 5.48, "stable_charges": [1, -1], "further_charges_may_be_stable": true, "transition_levels": [{"charges": "+1/-1", "above_valence_band_eV": 4.64, "below_conduction_band_eV": 0.83}]}, "structure": {"cell": {"a": 5.11, "b": 6.009, "c": 5.109, "beta": 108.78}, "sites": [["Li", "2e", 0, 0.0884, 0.25], ["Li", "2e", 0, 0.6283, 0.25], ["Li", "2f", 0.5, 0.8713, 0.25], ["Nb", "2f", 0.5, 0.3416, 0.25], ["O", "4g", 0.257, 0.136, 0.0172], ["O", "4g", 0.2749, 0.3901, 0.4976]], "relaxed_in": "r²SCAN", "starting_structure": "a calculated one from the Open Quantum Materials Database"}, "ground_state": {"method": "r²SCAN", "program": "our DFT code", "energy_above_hull_meV_per_atom": 6, "magnetic_order": "none"}, "notes_on_the_results": {"notes": ["VASP then ran HSE06 on three of the defect's structures and on the perfect cell, with the atoms held. Those are the states that were stable in r²SCAN or might become so, and the hybrid hasn't tested any other charge. The valence-band top is the perfect cell's highest level, moved by r²SCAN's step from its k-point to the true top, and the gap of 5.5 eV is HSE06's by our DFT code.", "As the Fermi level rises through the gap, the defect's charge goes from +1 to −1. (+1/−1) lies 4.64 eV above the valence-band top and 0.83 eV below the conduction-band bottom. It takes more than one electron at once, but there the charge 0 lies 0.03 eV higher, so near that a negative U isn't shown.", "Counting from the valence-band top, the study from r²SCAN's energies, in the same gap, has (+1/−1) at 4.59 eV.", "At a charge of +1, it has 1 O at 0.98 Å. At a charge of −1, it has 1 Nb at 1.73 Å, 3 Li at 1.89 to 1.98 Å and 3 O at 1.98 to 2.09 Å.", "The remaining notes are on the crystal's structure and ground state.", "The crystal lies 6 meV per atom above another structure of this formula, a measured one (COD 2009724) in space group I-43m."]}, "run_times": {"this_property": ["Our DFT code, r²SCAN single point (16 atoms, 60 k-points): 5 s on 4 vCPUs (Intel Xeon).", "Our DFT code, HSE06 single point with band energies (16 atoms, 45 k-points, bands at 6 k-points): 29 s on 16 vCPUs (AMD EPYC).", "Our DFT code, r²SCAN single point with band energies (16 atoms, 144 k-points, bands at 4 k-points): 9 s on 4 vCPUs (Intel Xeon).", "Our DFT code, r²SCAN DFPT Γ-point phonons, permittivity and Born charges with their ground state (16 atoms, 60 k-points, further k-points of its own for the field's response): 24 s on 16 vCPUs (AMD EPYC).", "pydefect, finite-size charge corrections, 14 runs: 2 to 4 s each on 4 vCPUs, summing to 41 s.", "Its runs, timed or not, include those on the perfect crystal, and the semilocal search for the defect's structures."]}}